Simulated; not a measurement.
{"formula": "C14H14CoN2O8", "space_group": "P-1", "property": "infrared spectrum", "method": {"name": "r²SCAN+rVV10, from the harmonic vibrations at Γ and the Born charges, with those charges from Berry phases, and with the electronic permittivity in HSE06", "program": "dft", "known_error": "In our tests of r²SCAN on 200 measured infrared and Raman lines of 41 crystals, half of the frequencies were within 1.6% and nine in ten within 7%, soft ones worst, but no intensity was compared with a measurement; none of those tests was on a magnet."}, "notes": ["In our tests HSE06's electronic permittivity was 5% below the measured one in MnO, and 7 to 25% below PBEsol+U's in four oxides.", "By symmetry, the optical modes are 57Ag, seen in Raman spectra alone; and 57Au, seen in infrared spectra alone.", "Only a few kinds of bond are examined in naming a mode's motion, so it may also stretch others.", "The lines are at their harmonic, transverse frequencies. Stability away from Γ wasn't calculated. Intensities are areas, averaged over directions and for a mole of the formula as it's written. A relative one has the largest as 100, and is null where symmetry forbids the line. Only the main shares of the kinetic energy are given.", "Harmonic stretches of bonds to H lie several per cent above the real ones.", "The remaining notes are on the crystal's structure and ground state.", "Without a U, the gap in r²SCAN+rVV10 of a compound with moments on an open d shell can be several times too narrow.", "r²SCAN+rVV10 can choose the wrong magnetic order, or give one to a crystal that really has none."], "structure": {"cell": {"a": 5.237, "b": 6.962, "c": 9.707, "alpha": 88.4, "beta": 83.15, "gamma": 75.44}, "sites": [["N", "2i", 0.1347, 0.3206, 0.8308], ["H", "2i", 0.2468, 0.5357, 0.0933], ["H", "2i", 0.2788, 0.0094, 0.4349], ["H", "2i", 0.3565, 0.3908, 0.3224], ["H", "2i", 0.3803, 0.8152, 0.8454], ["H", "2i", 0.446, 0.3125, 0.5113], ["H", "2i", 0.5177, 0.1861, 0.7498], ["H", "2i", 0.4761, 0.197, 0.0152], ["Co", "1a", 0, 0, 0], ["C", "2i", 0.0316, 0.4681, 0.5699], ["C", "2i", 0.0552, 0.9374, 0.691], ["C", "2i", 0.0677, 0.0183, 0.4405], ["C", "2i", 0.1058, 0.5592, 0.1856], ["C", "2i", 0.1599, 0.4845, 0.3143], ["C", "2i", 0.2843, 0.3548, 0.5942], ["C", "2i", 0.3318, 0.2823, 0.7244], ["O", "2i", 0.1033, 0.0117, 0.1988], ["O", "2i", 0.1749, 0.2317, 0.9515], ["O", "2i", 0.3009, 0.8609, 0.6857], ["O", "2i", 0.3609, 0.7941, 0.9475]], "relaxed_in": "r²SCAN+rVV10", "starting_structure": "a measured one from the Crystallography Open Database"}, "values": {"infrared_active_lines": 57, "strongest_line_cm-1": 3371, "its_intensity_km_per_mol": 5780, "total_intensity_km_per_mol": 21568, "highest_polar_longitudinal_frequency_cm-1": 3410, "lines": [{"frequency_cm-1": 59, "symmetry": "Au", "relative_intensity": 0, "raman_active": false, "kinetic_energy": "C 38%, O 37%, Co 19%"}, {"frequency_cm-1": 70, "symmetry": "Ag", "relative_intensity": null, "raman_active": true, "kinetic_energy": "O 54%, C 27%", "motion": "turns C₁₀H₈O₂N₂ groups"}, {"frequency_cm-1": 98, "symmetry": "Ag", "relative_intensity": null, "raman_active": true, "kinetic_energy": "O 70%, C 24%", "motion": "turns C₄H₂O₄ groups"}, {"frequency_cm-1": 105, "symmetry": "Au", "relative_intensity": 0, "raman_active": false, "kinetic_energy": "C 60%, O 22%"}, {"frequency_cm-1": 112, "symmetry": "Au", "relative_intensity": 0, "raman_active": false, "kinetic_energy": "C 49%, O 32%"}, {"frequency_cm-1": 128, "symmetry": "Au", "relative_intensity": 0, "raman_active": false, "kinetic_energy": "O 39%, C 36%, Co 19%"}, {"frequency_cm-1": 131, "symmetry": "Ag", "relative_intensity": null, "raman_active": true, "kinetic_energy": "O 51%, C 37%"}, {"frequency_cm-1": 138, "symmetry": "Au", "relative_intensity": 0, "raman_active": false, "kinetic_energy": "O 67%, C 25%", "motion": "bends C₄H₂O₄ groups"}, {"frequency_cm-1": 149, "symmetry": "Ag", "relative_intensity": null, "raman_active": true, "kinetic_energy": "O 61%, C 32%", "motion": "turns C₄H₂O₄ groups"}, {"frequency_cm-1": 153, "symmetry": "Ag", "relative_intensity": null, "raman_active": true, "kinetic_energy": "C 58%, O 28%", "motion": "turns C₁₀H₈O₂N₂ groups"}, {"frequency_cm-1": 159, "symmetry": "Au", "relative_intensity": 0, "raman_active": false, "kinetic_energy": "C 64%, O 19%"}, {"frequency_cm-1": 169, "symmetry": "Au", "relative_intensity": 0, "raman_active": false, "kinetic_energy": "C 51%, O 36%"}, {"frequency_cm-1": 174, "symmetry": "Ag", "relative_intensity": null, "raman_active": true, "kinetic_energy": "C 47%, O 44%"}, {"frequency_cm-1": 191, "symmetry": "Au", "relative_intensity": 0, "raman_active": false, "kinetic_energy": "O 47%, C 29%"}, {"frequency_cm-1": 195, "symmetry": "Ag", "relative_intensity": null, "raman_active": true, "kinetic_energy": "O 75%", "motion": "shifts H₂O groups"}, {"frequency_cm-1": 204, "symmetry": "Au", "relative_intensity": 0, "raman_active": false, "kinetic_energy": "O 51%, C 27%, Co 16%"}, {"frequency_cm-1": 206, "symmetry": "Ag", "relative_intensity": null, "raman_active": true, "kinetic_energy": "O 83%", "motion": "shifts H₂O groups"}, {"frequency_cm-1": 215, "symmetry": "Au", "relative_intensity": 2, "raman_active": false, "kinetic_energy": "Co 42%, O 39%"}, {"frequency_cm-1": 233, "symmetry": "Au", "relative_intensity": 3, "raman_active": false, "kinetic_energy": "O 43%, Co 31%, C 23%", "motion": "bends C₄H₂O₄ groups"}, {"frequency_cm-1": 239, "symmetry": "Ag", "relative_intensity": null, "raman_active": true, "kinetic_energy": "O 64%, C 23%"}, {"frequency_cm-1": 253, "symmetry": "Au", "relative_intensity": 0, "raman_active": false, "kinetic_energy": "C 41%, Co 19%, O 19%", "motion": "bends C₁₀H₈O₂N₂ groups"}, {"frequency_cm-1": 257, "symmetry": "Ag", "relative_intensity": null, "raman_active": true, "kinetic_energy": "C 45%, O 29%, H 24%", "motion": "bends C₄H₂O₄ groups"}, {"frequency_cm-1": 293, "symmetry": "Au", "relative_intensity": 5, "raman_active": false, "kinetic_energy": "O 75%", "motion": "shifts H₂O groups"}, {"frequency_cm-1": 305, "symmetry": "Au", "relative_intensity": 0, "raman_active": false, "kinetic_energy": "O 38%, Co 30%, C 28%", "motion": "stretches Co–O"}, {"frequency_cm-1": 315, "symmetry": "Ag", "relative_intensity": null, "raman_active": true, "kinetic_energy": "C 42%, O 33%, N 21%", "motion": "bends C₁₀H₈O₂N₂ groups"}, {"frequency_cm-1": 331, "symmetry": "Ag", "relative_intensity": null, "raman_active": true, "kinetic_energy": "O 67%, C 19%", "motion": "shifts H₂O groups"}, {"frequency_cm-1": 356, "symmetry": "Au", "relative_intensity": 2, "raman_active": false, "kinetic_energy": "O 49%, C 29%, Co 17%", "motion": "bends C₁₀H₈O₂N₂ groups"}, {"frequency_cm-1": 363, "symmetry": "Ag", "relative_intensity": null, "raman_active": true, "kinetic_energy": "O 73%, C 21%", "motion": "bends C₄H₂O₄ groups"}, {"frequency_cm-1": 388, "symmetry": "Au", "relative_intensity": 3, "raman_active": false, "kinetic_energy": "O 61%, Co 16%", "motion": "stretches Co–O"}, {"frequency_cm-1": 389, "symmetry": "Ag", "relative_intensity": null, "raman_active": true, "kinetic_energy": "C 55%, O 29%", "motion": "bends C₁₀H₈O₂N₂ groups"}, {"frequency_cm-1": 428, "symmetry": "Au", "relative_intensity": 0, "raman_active": false, "kinetic_energy": "C 71%, H 27%", "motion": "bends C₁₀H₈O₂N₂ groups"}, {"frequency_cm-1": 438, "symmetry": "Ag", "relative_intensity": null, "raman_active": true, "kinetic_energy": "C 57%, O 23%", "motion": "bends C₁₀H₈O₂N₂ groups"}, {"frequency_cm-1": 441, "symmetry": "Ag", "relative_intensity": null, "raman_active": true, "kinetic_energy": "C 66%, H 20%", "motion": "bends C₁₀H₈O₂N₂ groups"}, {"frequency_cm-1": 493, "symmetry": "Ag", "relative_intensity": null, "raman_active": true, "kinetic_energy": "O 74%, C 16%", "motion": "bends C₄H₂O₄ groups"}, {"frequency_cm-1": 502, "symmetry": "Au", "relative_intensity": 2, "raman_active": false, "kinetic_energy": "O 35%, C 33%, N 19%", "motion": "bends C₁₀H₈O₂N₂ groups"}, {"frequency_cm-1": 528, "symmetry": "Ag", "relative_intensity": null, "raman_active": true, "kinetic_energy": "C 44%, O 32%", "motion": "bends C₁₀H₈O₂N₂ groups"}, {"frequency_cm-1": 539, "symmetry": "Au", "relative_intensity": 2, "raman_active": false, "kinetic_energy": "N 27%, O 25%, C 25%", "motion": "bends C₁₀H₈O₂N₂ groups"}, {"frequency_cm-1": 564, "symmetry": "Au", "relative_intensity": 4, "raman_active": false, "kinetic_energy": "C 50%, O 33%", "motion": "bends C₁₀H₈O₂N₂ groups"}, {"frequency_cm-1": 570, "symmetry": "Ag", "relative_intensity": null, "raman_active": true, "kinetic_energy": "C 35%, H 34%, N 27%", "motion": "bends C₁₀H₈O₂N₂ groups"}, {"frequency_cm-1": 605, "symmetry": "Au", "relative_intensity": 0, "raman_active": false, "kinetic_energy": "O 49%, C 42%", "motion": "bends C₄H₂O₄ groups"}, {"frequency_cm-1": 645, "symmetry": "Ag", "relative_intensity": null, "raman_active": true, "kinetic_energy": "C 54%, H 23%, O 22%", "motion": "bends C₄H₂O₄ groups"}, {"frequency_cm-1": 663, "symmetry": "Ag", "relative_intensity": null, "raman_active": true, "kinetic_energy": "C 85%", "motion": "bends C₁₀H₈O₂N₂ groups"}, {"frequency_cm-1": 667, "symmetry": "Au", "relative_intensity": 14, "raman_active": false, "kinetic_energy": "O 45%, C 30%, H 23%", "motion": "bends C₄H₂O₄ groups"}, {"frequency_cm-1": 683, "symmetry": "Au", "relative_intensity": 0, "raman_active": false, "kinetic_energy": "C 81%", "motion": "bends C₁₀H₈O₂N₂ groups"}, {"frequency_cm-1": 695, "symmetry": "Ag", "relative_intensity": null, "raman_active": true, "kinetic_energy": "H 80%", "motion": "turns H₂O groups"}, {"frequency_cm-1": 705, "symmetry": "Au", "relative_intensity": 6, "raman_active": false, "kinetic_energy": "H 62%, C 20%, O 17%", "motion": "turns H₂O groups"}, {"frequency_cm-1": 721, "symmetry": "Ag", "relative_intensity": null, "raman_active": true, "kinetic_energy": "C 57%, O 27%", "motion": "bends C₁₀H₈O₂N₂ groups"}, {"frequency_cm-1": 726, "symmetry": "Au", "relative_intensity": 3, "raman_active": false, "kinetic_energy": "C 52%, H 24%, N 20%", "motion": "bends C₁₀H₈O₂N₂ groups"}, {"frequency_cm-1": 738, "symmetry": "Au", "relative_intensity": 8, "raman_active": false, "kinetic_energy": "H 85%", "motion": "turns H₂O groups"}, {"frequency_cm-1": 757, "symmetry": "Ag", "relative_intensity": null, "raman_active": true, "kinetic_energy": "C 57%, N 23%, H 19%", "motion": "bends C₁₀H₈O₂N₂ groups"}, {"frequency_cm-1": 784, "symmetry": "Ag", "relative_intensity": null, "raman_active": true, "kinetic_energy": "O 50%, C 37%", "motion": "bends C₄H₂O₄ groups"}, {"frequency_cm-1": 801, "symmetry": "Au", "relative_intensity": 2, "raman_active": false, "kinetic_energy": "C 82%", "motion": "bends C₄H₂O₄ groups"}, {"frequency_cm-1": 820, "symmetry": "Ag", "relative_intensity": null, "raman_active": true, "kinetic_energy": "H 91%", "motion": "turns H₂O groups"}, {"frequency_cm-1": 846, "symmetry": "Au", "relative_intensity": 5, "raman_active": false, "kinetic_energy": "C 61%, O 29%"}, {"frequency_cm-1": 859, "symmetry": "Au", "relative_intensity": 2, "raman_active": false, "kinetic_energy": "H 77%, C 20%", "motion": "bends C₁₀H₈O₂N₂ groups"}, {"frequency_cm-1": 867, "symmetry": "Ag", "relative_intensity": null, "raman_active": true, "kinetic_energy": "C 49%, H 40%"}, {"frequency_cm-1": 876, "symmetry": "Ag", "relative_intensity": null, "raman_active": true, "kinetic_energy": "C 47%, H 42%"}, {"frequency_cm-1": 879, "symmetry": "Au", "relative_intensity": 3, "raman_active": false, "kinetic_energy": "H 72%, C 20%", "motion": "bends C₁₀H₈O₂N₂ groups"}, {"frequency_cm-1": 904, "symmetry": "Ag", "relative_intensity": null, "raman_active": true, "kinetic_energy": "H 62%, C 33%", "motion": "bends C₁₀H₈O₂N₂ groups"}, {"frequency_cm-1": 928, "symmetry": "Ag", "relative_intensity": null, "raman_active": true, "kinetic_energy": "C 58%, H 39%", "motion": "bends C₄H₂O₄ groups"}, {"frequency_cm-1": 960, "symmetry": "Au", "relative_intensity": 3, "raman_active": false, "kinetic_energy": "H 40%, C 32%, O 28%"}, {"frequency_cm-1": 971, "symmetry": "Ag", "relative_intensity": null, "raman_active": true, "kinetic_energy": "H 69%, C 21%", "motion": "turns H₂O groups"}, {"frequency_cm-1": 986, "symmetry": "Ag", "relative_intensity": null, "raman_active": true, "kinetic_energy": "H 75%, C 24%", "motion": "bends C₁₀H₈O₂N₂ groups"}, {"frequency_cm-1": 986, "symmetry": "Au", "relative_intensity": 0, "raman_active": false, "kinetic_energy": "H 70%, C 25%", "motion": "bends C₁₀H₈O₂N₂ groups"}, {"frequency_cm-1": 1004, "symmetry": "Au", "relative_intensity": 0, "raman_active": false, "kinetic_energy": "H 70%, C 21%", "motion": "bends C₁₀H₈O₂N₂ groups"}, {"frequency_cm-1": 1006, "symmetry": "Ag", "relative_intensity": null, "raman_active": true, "kinetic_energy": "H 44%, O 29%, C 27%"}, {"frequency_cm-1": 1009, "symmetry": "Au", "relative_intensity": 5, "raman_active": false, "kinetic_energy": "H 73%"}, {"frequency_cm-1": 1018, "symmetry": "Ag", "relative_intensity": null, "raman_active": true, "kinetic_energy": "H 75%, C 24%", "motion": "bends C₁₀H₈O₂N₂ groups"}, {"frequency_cm-1": 1044, "symmetry": "Au", "relative_intensity": 2, "raman_active": false, "kinetic_energy": "H 92%", "motion": "bends C₄H₂O₄ groups"}, {"frequency_cm-1": 1051, "symmetry": "Au", "relative_intensity": 0, "raman_active": false, "kinetic_energy": "C 90%"}, {"frequency_cm-1": 1066, "symmetry": "Au", "relative_intensity": 0, "raman_active": false, "kinetic_energy": "C 57%, H 43%"}, {"frequency_cm-1": 1072, "symmetry": "Ag", "relative_intensity": null, "raman_active": true, "kinetic_energy": "C 70%, H 29%"}, {"frequency_cm-1": 1147, "symmetry": "Ag", "relative_intensity": null, "raman_active": true, "kinetic_energy": "H 73%, C 20%", "motion": "bends C₁₀H₈O₂N₂ groups"}, {"frequency_cm-1": 1162, "symmetry": "Au", "relative_intensity": 0, "raman_active": false, "kinetic_energy": "H 56%, C 35%", "motion": "bends C₁₀H₈O₂N₂ groups"}, {"frequency_cm-1": 1214, "symmetry": "Au", "relative_intensity": 16, "raman_active": false, "kinetic_energy": "H 57%, N 23%"}, {"frequency_cm-1": 1221, "symmetry": "Ag", "relative_intensity": null, "raman_active": true, "kinetic_energy": "H 43%, N 34%"}, {"frequency_cm-1": 1226, "symmetry": "Au", "relative_intensity": 2, "raman_active": false, "kinetic_energy": "H 68%, C 17%", "motion": "bends C₄H₂O₄ groups"}, {"frequency_cm-1": 1246, "symmetry": "Au", "relative_intensity": 15, "raman_active": false, "kinetic_energy": "H 41%, N 31%, C 18%"}, {"frequency_cm-1": 1273, "symmetry": "Ag", "relative_intensity": null, "raman_active": true, "kinetic_energy": "H 51%, C 24%, N 18%"}, {"frequency_cm-1": 1283, "symmetry": "Ag", "relative_intensity": null, "raman_active": true, "kinetic_energy": "H 63%, C 25%"}, {"frequency_cm-1": 1305, "symmetry": "Au", "relative_intensity": 0, "raman_active": false, "kinetic_energy": "C 60%, H 25%"}, {"frequency_cm-1": 1309, "symmetry": "Ag", "relative_intensity": null, "raman_active": true, "kinetic_energy": "C 67%, N 30%"}, {"frequency_cm-1": 1319, "symmetry": "Ag", "relative_intensity": null, "raman_active": true, "kinetic_energy": "C 71%, H 28%", "motion": "stretches C–C antisymmetrically"}, {"frequency_cm-1": 1362, "symmetry": "Ag", "relative_intensity": null, "raman_active": true, "kinetic_energy": "H 76%, C 20%", "motion": "bends C₁₀H₈O₂N₂ groups"}, {"frequency_cm-1": 1369, "symmetry": "Au", "relative_intensity": 1, "raman_active": false, "kinetic_energy": "H 61%, N 21%, C 17%", "motion": "bends C₁₀H₈O₂N₂ groups"}, {"frequency_cm-1": 1388, "symmetry": "Au", "relative_intensity": 16, "raman_active": false, "kinetic_energy": "C 66%, O 28%", "motion": "stretches C–O symmetrically"}, {"frequency_cm-1": 1399, "symmetry": "Ag", "relative_intensity": null, "raman_active": true, "kinetic_energy": "C 63%, O 34%", "motion": "stretches C–O symmetrically"}, {"frequency_cm-1": 1465, "symmetry": "Au", "relative_intensity": 4, "raman_active": false, "kinetic_energy": "C 67%, H 32%", "motion": "stretches C–C"}, {"frequency_cm-1": 1502, "symmetry": "Ag", "relative_intensity": null, "raman_active": true, "kinetic_energy": "C 64%, H 27%", "motion": "stretches C–C"}, {"frequency_cm-1": 1511, "symmetry": "Au", "relative_intensity": 13, "raman_active": false, "kinetic_energy": "H 48%, C 44%"}, {"frequency_cm-1": 1533, "symmetry": "Ag", "relative_intensity": null, "raman_active": true, "kinetic_energy": "C 55%, O 23%, H 22%", "motion": "stretches C–O antisymmetrically"}, {"frequency_cm-1": 1536, "symmetry": "Au", "relative_intensity": 33, "raman_active": false, "kinetic_energy": "C 58%, O 23%, H 18%", "motion": "stretches C–O antisymmetrically"}, {"frequency_cm-1": 1553, "symmetry": "Ag", "relative_intensity": null, "raman_active": true, "kinetic_energy": "C 51%, H 41%"}, {"frequency_cm-1": 1572, "symmetry": "Au", "relative_intensity": 0, "raman_active": false, "kinetic_energy": "C 63%, N 22%, H 15%"}, {"frequency_cm-1": 1582, "symmetry": "Ag", "relative_intensity": null, "raman_active": true, "kinetic_energy": "C 78%, N 17%", "motion": "stretches C–C antisymmetrically"}, {"frequency_cm-1": 1622, "symmetry": "Ag", "relative_intensity": null, "raman_active": true, "kinetic_energy": "H 73%, C 18%", "motion": "bends H₂O groups"}, {"frequency_cm-1": 1625, "symmetry": "Au", "relative_intensity": 1, "raman_active": false, "kinetic_energy": "H 78%", "motion": "bends H₂O groups"}, {"frequency_cm-1": 1644, "symmetry": "Ag", "relative_intensity": null, "raman_active": true, "kinetic_energy": "C 81%", "motion": "stretches C–C antisymmetrically"}, {"frequency_cm-1": 1663, "symmetry": "Au", "relative_intensity": 0, "raman_active": false, "kinetic_energy": "C 83%", "motion": "stretches C–C antisymmetrically"}, {"frequency_cm-1": 1669, "symmetry": "Ag", "relative_intensity": null, "raman_active": true, "kinetic_energy": "C 91%", "motion": "stretches C–C antisymmetrically"}, {"frequency_cm-1": 3128, "symmetry": "Au", "relative_intensity": 74, "raman_active": false, "kinetic_energy": "H 93%", "motion": "stretches O–H"}, {"frequency_cm-1": 3137, "symmetry": "Ag", "relative_intensity": null, "raman_active": true, "kinetic_energy": "H 93%", "motion": "stretches O–H"}, {"frequency_cm-1": 3149, "symmetry": "Ag", "relative_intensity": null, "raman_active": true, "kinetic_energy": "H 91%", "motion": "stretches C–H"}, {"frequency_cm-1": 3149, "symmetry": "Au", "relative_intensity": 4, "raman_active": false, "kinetic_energy": "H 91%", "motion": "stretches C–H"}, {"frequency_cm-1": 3150, "symmetry": "Ag", "relative_intensity": null, "raman_active": true, "kinetic_energy": "H 91%", "motion": "stretches C–H"}, {"frequency_cm-1": 3155, "symmetry": "Au", "relative_intensity": 0, "raman_active": false, "kinetic_energy": "H 92%", "motion": "stretches C–H"}, {"frequency_cm-1": 3158, "symmetry": "Au", "relative_intensity": 3, "raman_active": false, "kinetic_energy": "H 91%", "motion": "stretches C–H"}, {"frequency_cm-1": 3160, "symmetry": "Ag", "relative_intensity": null, "raman_active": true, "kinetic_energy": "H 91%", "motion": "stretches C–H"}, {"frequency_cm-1": 3200, "symmetry": "Au", "relative_intensity": 6, "raman_active": false, "kinetic_energy": "H 92%", "motion": "stretches C–H"}, {"frequency_cm-1": 3201, "symmetry": "Ag", "relative_intensity": null, "raman_active": true, "kinetic_energy": "H 92%", "motion": "stretches C–H"}, {"frequency_cm-1": 3236, "symmetry": "Au", "relative_intensity": 1, "raman_active": false, "kinetic_energy": "H 91%", "motion": "stretches C–H"}, {"frequency_cm-1": 3239, "symmetry": "Ag", "relative_intensity": null, "raman_active": true, "kinetic_energy": "H 91%", "motion": "stretches C–H"}, {"frequency_cm-1": 3363, "symmetry": "Ag", "relative_intensity": null, "raman_active": true, "kinetic_energy": "H 94%", "motion": "stretches O–H"}, {"frequency_cm-1": 3371, "symmetry": "Au", "relative_intensity": 100, "raman_active": false, "kinetic_energy": "H 94%", "motion": "stretches O–H"}]}, "ground_state": {"method": "r²SCAN+rVV10", "program": "dft", "energy_above_hull_meV_per_atom": 268, "magnetic_order": "antiferromagnetic"}, "notes_on_the_results": {"notes": ["The Born charges, as means over directions and each element's atoms, are 1.04 for N, 0.36 for H, 2.24 for Co, 0.18 for C and −1.50 for O. A line's dipole needn't follow from the mean Born charges, since their principal values run from −0.08 to 3.11 for N, from −0.03 to 1.69 for H, from 1.38 to 3.23 for Co, from −0.49 to 2.60 for C and from −3.67 to −0.59 for O.", "The remaining notes are on the crystal's structure and ground state.", "Its volume ends 6% smaller than in the measured structure from which it began. The calculation leaves out thermal and zero-point expansion."]}, "run_times": {"this_property": ["r²SCAN+rVV10 finite-difference Γ-point phonons with their ground state (78 atoms, 45 k-points, spin-polarised): 3.4 h on 16 vCPUs (Intel Xeon).", "r²SCAN+rVV10 single point with Berry-phase polarisation, 118 runs (78 atoms, 96 k-points, spin-polarised): 2.0 to 12 min each on 16 vCPUs, summing to 11 h.", "HSE06 single point (78 atoms, 18 k-points, spin-polarised): 4.7 min on 16 vCPUs (Intel Xeon).", "HSE06 DFPT permittivity and Born charges with their ground state (78 atoms, 18 k-points, further k-points of its own for the field's response, spin-polarised): 19 min on 32 vCPUs (Intel Xeon).", "Together these used 244 vCPU-hours."]}}